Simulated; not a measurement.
{"formula": "La2HfN2Se2", "space_group": "I4/mmm", "property": "Seebeck coefficient against doping and temperature", "of": {"carriers": "electrons"}, "method": {"name": "Boltzmann equation at a constant relaxation time, on HSE06's bands with spin–orbit coupling, as our own script fitted them to its levels and r²SCAN's", "program": "The DFT code and BoltzTraP2 26.3.1", "known_error": "In our only tests with gaps over 1 eV in r²SCAN, on three oxides and TiCoSb, whose gaps reach 2.2 eV, it fell short of all 14 measured coefficients, typically by a third."}, "notes": ["BoltzTraP2 interpolated the bands from 111 k-points that symmetry leaves distinct, and misses further points near the edges by about 2 meV.", "Each mass is that of one parabolic band with as many electrons and the same conductivity or Seebeck coefficient.", "While one sign of carrier conducts, the coefficient depends on how the relaxation time changes with energy, and not on its length. The second set of values has scattering in proportion to the density of states, which in doped crystals missed measurements by more, nearly always falling short, and sometimes had the wrong sign.", "The highest power factor is sought among the dopings of 10¹⁷ to 10²¹ per cm³ that give the coefficient the carriers' own sign, and leave the Fermi level within 0.5 eV of the gap.", "Doping only moves the Fermi level in the static crystal's bands, which is crude at 10²¹ per cm³. Phonon drag and polarons are left out, and whether the crystal can be so doped or so heated isn't calculated.", "The remaining notes are on the crystal's structure and ground state.", "The gap in r²SCAN is typically 20 to 30% too narrow, by our tests.", "With spin–orbit coupling a gap in r²SCAN is usually too narrow, so it needn't be nearer the real one than the gap without."], "caution": "Some of these results are doubtful; see the notes after them.", "structure": {"cell": {"a": 4.275, "c": 15.422}, "sites": [["La", "4e", 0, 0, 0.3867], ["Hf", "2a", 0, 0, 0], ["N", "4c", 0, 0.5, 0], ["Se", "4e", 0, 0, 0.1772]], "relaxed_in": "r²SCAN", "starting_structure": "a calculated one from the Alexandria database"}, "values": {"net_doping_per_cm3": [1e+18, 1e+19, 1e+20, 1e+21], "seebeck_coefficient_microvolt_per_K": {"300 K": [-470, -273, -96, -31], "600 K": [-546, -348, -159, -55], "900 K": [-595, -397, -206, -82]}, "seebeck_coefficient_with_scattering_by_density_of_states_microvolt_per_K": {"300 K": [-445, -250, -73, 24], "600 K": [-514, -317, -126, 23], "900 K": [-552, -354, -159, 7]}, "seebeck_coefficient_by_axis_microvolt_per_K": {"a": {"300 K": [-470, -273, -95, -22], "600 K": [-544, -346, -156, -45], "900 K": [-590, -392, -200, -71]}, "c": {"300 K": [-491, -310, -208, -89], "600 K": [-690, -493, -295, -124], "900 K": [-764, -565, -362, -150]}}, "conductivity_over_relaxation_time_1e18_per_ohm_m_s": {"300 K": [0.081, 0.8, 7.6, 50], "600 K": [0.076, 0.76, 7.3, 49], "900 K": [0.071, 0.7, 6.8, 47]}, "conductivity_over_relaxation_time_by_axis_1e18_per_ohm_m_s": {"a": {"300 K": [0.12, 1.2, 11, 64], "600 K": [0.11, 1.1, 11, 63], "900 K": [0.1, 1.0, 9.8, 61]}, "c": {"300 K": [0.0015, 0.014, 0.21, 20], "600 K": [0.003, 0.031, 0.43, 19], "900 K": [0.0059, 0.06, 0.74, 18]}}, "undoped_seebeck_coefficient_microvolt_per_K": {"900 K": -186}, "undoped_seebeck_coefficient_with_scattering_by_density_of_states_microvolt_per_K": {"900 K": 8}, "undoped_seebeck_coefficient_by_axis_microvolt_per_K": {"a": {"900 K": -230}, "c": {"900 K": 491}}, "undoped_conductivity_over_relaxation_time_1e18_per_ohm_m_s": {"900 K": 0.00034}, "undoped_conductivity_over_relaxation_time_by_axis_1e18_per_ohm_m_s": {"a": {"900 K": 0.00048}, "c": {"900 K": 6.3e-05}}, "undoped_carriers_of_each_sign_per_cm3": {"900 K": 2800000000000000.0}, "fermi_level_above_the_conduction_band_bottom_eV": {"300 K": [-0.08, -0.02, 0.08, 0.4], "600 K": [-0.21, -0.09, 0.06, 0.38], "900 K": [-0.36, -0.18, 0.02, 0.36]}, "conductivity_mass_in_electron_masses": {"300 K": [0.35, 0.35, 0.37, 0.57], "600 K": [0.37, 0.37, 0.38, 0.58], "900 K": [0.4, 0.4, 0.41, 0.6]}, "seebeck_mass_in_electron_masses": {"300 K": [0.83, 0.82, 0.74, 1.0], "600 K": [0.75, 0.75, 0.72, 0.93], "900 K": [0.73, 0.73, 0.73, 0.95]}, "highest_power_factor_over_relaxation_time_1e10_W_per_m_K2_s": {"300 K": 8.0, "600 K": 19, "900 K": 31}, "doping_at_that_power_factor_per_cm3": {"300 K": 4e+19, "600 K": 1e+20, "900 K": 2e+20}, "seebeck_coefficient_at_that_power_factor_microvolt_per_K": {"300 K": -160, "600 K": -153, "900 K": -150}, "gap_of_these_bands_eV": 1.59}, "ground_state": {"method": "r²SCAN", "program": "dft", "energy_above_hull_meV_per_atom": 29, "magnetic_order": "none"}, "notes_on_the_results": {"notes": ["The bands are r²SCAN's, corrected by a fit to HSE06's own levels at 46 k-points. Near the edges the fit misses a point that is left out of it by about 5 meV, on average.", "The bands have a gap of 1.59 eV, against a gap of 1.04 eV in r²SCAN with spin–orbit coupling. HSE06 places f bands only roughly, so these results would be unreliable if the narrow f bands of La lay near a band edge, which this calculation doesn't tell.", "Within 0.3 eV of their bottom, the conduction bands have minima at the zone-boundary point k = (0, 0, 1) (one valley) and at the zone-boundary point k = (0, 0, 1) (one valley, 0.09 eV higher). Here k is in the reciprocal axes of the conventional cell. Valleys with a barrier of under 15 meV between them count as one.", "The undoped values hang on the gap, and the coefficient above all on the assumption that electrons and holes have the same relaxation time. At 900 K the two sets disagree even in its sign, so the bands alone don't settle it. At 900 K they hold only for a perfect crystal, since a real one's defects can outnumber so few carriers. At 900 K the coefficient can be tens of μV/K off, since the sums count no state over 18 kT from the Fermi level. At 300 and 600 K the gap is too wide for the sums to give them.", "The values without an axis are for grains of all orientations side by side. It can conduct under 5% as well along c as it does at best, so the coefficient there is of little use."]}, "run_times": {"this_property": ["r²SCAN+SOC single point with band energies, 3 runs (7 atoms, 64 k-points): from 6 s (bands at 40 k-points) to 9 s (bands at 47 k-points) on 16 vCPUs (AMD EPYC), summing to 22 s.", "r²SCAN+SOC single point with band energies, 3 runs (7 atoms, 64 k-points): from 14 s (bands at 4 k-points) to 28 s (bands at 8 k-points) on 4 vCPUs, summing to 56 s.", "Gaussian-process model of a hybrid's correction to the bands, 3 runs: 1 to 2 s each on 4 vCPUs (AMD EPYC), summing to 4 s.", "HSE06+SOC single point with band energies, 2 runs (7 atoms, 32 k-points, light settings): 33 s (bands at 17 k-points) and 44 s (bands at 21 k-points) on 16 vCPUs (AMD EPYC).", "BoltzTraP2, band interpolation and Boltzmann transport (7 atoms, 8 bands, 111 irreducible k-points): 4 s on 4 vCPUs (AMD EPYC).", "BoltzTraP2, band interpolation and search for valleys (7 atoms, 8 bands, 111 irreducible k-points): 3 s on 4 vCPUs (AMD EPYC).", "Together these used 31 vCPU-minutes."]}}